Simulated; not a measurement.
{"formula": "NaHgCl3", "space_group": "Pnma", "property": "Bader charges", "method": {"name": "r²SCAN+rVV10, with Bader's analysis of the density", "program": "our DFT code", "known_error": "In our tests on over 100 crystals, our DFT code's and VASP's mean charges of an element differed by 0.01 e in the median, and by about 0.3 e at most, in perchlorates, where our DFT code's match a calculation with all the electrons."}, "notes": ["Sites are numbered by element in the order of the structure's list, and are given only where an element's atoms differ by 0.05 e or more.", "A Bader charge is not an oxidation state: in a salt it's usually smaller, and in an alloy it also counts how the atoms share the space.", "Our own script averages the atoms' charges, and gives any maximum of the density on a bond between two like atoms of a non-metal or metalloid to those atoms.", "The values leave out spin–orbit coupling.", "The remaining notes are on the crystal's structure and ground state.", "The gap of a halide in r²SCAN+rVV10 is typically 25 to 35% too narrow, by our tests."], "caution": "The crystal's structure or ground state is in some doubt; see the notes after the results.", "values": {"mean_charges_e": {"Na": 0.89, "Hg": 0.9, "Cl": -0.6}, "charges_of_unlike_sites_e": {"Cl1": -0.7, "Cl2": -0.58, "Cl3": -0.51}, "mean_basin_volumes_Å3": {"Na": 9.4, "Hg": 22.0, "Cl": 31.8}}, "structure": {"cell": {"a": 8.219, "b": 4.063, "c": 15.493}, "sites": [["Na", "4c", 0.1287, 0.25, 0.0985], ["Hg", "4c", 0.1542, 0.25, 0.406], ["Cl", "4c", 0.1111, 0.25, 0.9151], ["Cl", "4c", 0.1478, 0.25, 0.5628], ["Cl", "4c", 0.5418, 0.25, 0.2327]], "relaxed_in": "r²SCAN+rVV10", "starting_structure": "a calculated one from the Materials Project"}, "ground_state": {"method": "r²SCAN+rVV10", "program": "our DFT code", "energy_above_hull_meV_per_atom": 46, "magnetic_order": "none"}, "notes_on_the_results": {"notes": ["The remaining notes are on the crystal's structure and ground state.", "The crystal's relaxation moved far from the starting structure."]}, "run_times": {"this_property": ["Our DFT code, r²SCAN+rVV10 single point with Bader charges (20 atoms, 80 k-points): 18 s on 16 vCPUs (AMD EPYC)."]}}